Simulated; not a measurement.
{"series": "A metal's adatom takes a ligand from the terrace and desorbs (the element that it takes: Cl; the atoms of that element that it already has: 3; its other ligands, which are O atoms: 0; the atoms of that element on the cell's terrace: 4)", "what_changes": "the metal and its face", "about": "These values are gathered from the members' own records, and the series may have further members that aren't given here. A pair of members is compared in the methods that have both. The methods disagree on it if two put it in opposite orders, each by more than any stated margin, and it's otherwise too close to tell if one is within that margin. Signs are counted likewise. A percentage is null where the mean size is within the margin. Agreement between methods doesn't show that they're right.", "quantities": [{"quantity": "the barrier to the ligand's uptake, from the lowest earlier minimum, in eV", "methods_and_checks": [{"for": ["Ir on Ir(111)", "Mo on Mo(110)", "Nb on Nb(110)", "Pt on Pt(111)", "Re on Re(0001)", "Ru on Ru(0001)", "Ru on RuAl(110)", "Ta on Ta(110)", "W on W(110)"], "about": "Plane-wave PAW DFT on slabs in the DFT code, with no zero-point terms. A learned potential proposed the structures, r²SCAN+rVV10 converged them, and any other method is a single point on those. This sort of step hasn't been checked against measurements. In a related check of 14 measured bonds of H, O, Cl and I atoms to metals, r²SCAN+rVV10 overbound by a mean 12% (28% in the four with a halogen), where RPBE erred by 5%. RPBE has no dispersion term, so can put a state that dispersion binds, as it does a large adsorbed molecule, far too high. The methods' agreement is therefore also counted without it. Each member's path starts from just one arrangement. So a difference of several tenths of an eV, or as much as a barrier itself, may only reflect the side from which the ligand comes, or a missed path."}, {"for": ["Ru on Ru(10-10)", "Ti on Ti(0001)"], "about": "Plane-wave PAW DFT on slabs in the DFT code, with no zero-point terms. A learned potential proposed the structures, r²SCAN+rVV10 converged them, and any other method is a single point on those. This sort of step hasn't been checked against measurements. In a related check of 14 measured bonds of H, O, Cl and I atoms to metals, r²SCAN+rVV10 overbound by a mean 12% (28% in the four with a halogen), where RPBE erred by 5%. The methods' agreement is therefore also counted without them. Each member's path starts from just one arrangement. So a difference of several tenths of an eV, or as much as a barrier itself, may only reflect the side from which the ligand comes, or a missed path."}], "members": [{"member": "Ir on Ir(111)", "note": "Its own record lists a doubt. Its path ends 0.54 eV above the lowest adsorbed product found.", "r²SCAN+rVV10": 0.43, "rev-vdW-DF2": 0.4, "RPBE": 0.49}, {"member": "Mo on Mo(110)", "note": "Its own record lists a doubt. One of its adsorbed product's ligands still sits in a hollow of the terrace. Its path ends 0.15 eV above the lowest adsorbed product found.", "r²SCAN+rVV10": 0.42, "rev-vdW-DF2": 0.35, "RPBE": 0.56}, {"member": "Nb on Nb(110)", "note": "Its own record lists a doubt. One of its adsorbed product's ligands still sits in a hollow of the terrace. The barrier's saddle is that of the approach across the terrace, with the new bond's atoms still 5.0 Å apart. The new bond forms over another saddle than the barrier's, which r²SCAN+rVV10 puts at +0.50 eV from the surface before the step.", "r²SCAN+rVV10": 0.72, "rev-vdW-DF2": 0.58, "RPBE": 0.51}, {"member": "Pt on Pt(111)", "note": "Its own record lists a doubt. Its path ends 0.19 eV above the lowest adsorbed product found.", "r²SCAN+rVV10": 0.42, "rev-vdW-DF2": 0.38, "RPBE": 0.53}, {"member": "Re on Re(0001)", "note": "Its own record lists a doubt. Its path ends 0.15 eV above the lowest adsorbed product found.", "r²SCAN+rVV10": 0.61, "rev-vdW-DF2": 0.54, "RPBE": 0.58}, {"member": "Ru on Ru(0001)", "note": "Its own record lists a doubt. It counts from a form of the surface 0.24 eV below the prepared one. The barrier's saddle is that of the approach across the terrace, with the new bond's atoms still 3.8 Å apart. The barrier counts from before a move of 1.8 Å to the path's start, whose own saddle wasn't located. Its path ends 0.15 eV above the lowest adsorbed product found. ", "r²SCAN+rVV10": 0.37, "rev-vdW-DF2": 0.28, "RPBE": 0.37}, {"member": "Ru on Ru(10-10)", "note": "Another ligand's bond also changes on the way, so the path isn't that of this uptake alone."}, {"member": "Ru on RuAl(110)", "note": "Its own record lists a doubt. The barrier's saddle is that of the approach across the terrace, with the new bond's atoms still 3.3 Å apart.", "r²SCAN+rVV10": 0.35, "rev-vdW-DF2": 0.26, "RPBE": 0.23}, {"member": "Ta on Ta(110)", "note": "Its own record lists a doubt. One of its adsorbed product's ligands still sits in a hollow of the terrace. Its path ends 0.31 eV above the lowest adsorbed product found.", "r²SCAN+rVV10": 0.82, "rev-vdW-DF2": 0.76, "RPBE": 0.64}, {"member": "Ti on Ti(0001)", "note": "Only a part of the step has a saddle. It counts from a form of the surface 0.27 eV below the prepared one. One of its adsorbed product's ligands still sits in a hollow of the terrace."}, {"member": "W on W(110)", "note": "Its own record lists a doubt. It counts from a form of the surface 0.12 eV below the prepared one. The barrier counts from before a move of 1.5 Å to the path's start, whose own saddle wasn't located. ", "r²SCAN+rVV10": 0.79, "rev-vdW-DF2": 0.62, "RPBE": 0.66}], "agreement": {"margin": 0.03, "all methods but RPBE": {"on_each_member's_sign": {"agree": 9, "disagree": 0}, "on_each_pair's_order": {"agree": 31, "disagree": 0, "too_close_to_tell": 5}}, "all methods": {"on_each_member's_sign": {"agree": 9, "disagree": 0}, "on_each_pair's_order": {"agree": 26, "disagree": 3, "too_close_to_tell": 7}}, "rev-vdW-DF2 against r²SCAN+rVV10": {"on_each_member's_sign": {"agree": 9, "disagree": 0}, "on_each_pair's_order": {"agree": 31, "disagree": 0, "too_close_to_tell": 5}, "mean_difference": -0.0844, "mean_absolute_difference_as_percent_of_the_mean_size": 15.4, "mean_absolute_difference_in_changes_between_members_as_percent_of_their_mean_size": 23.9}, "RPBE against r²SCAN+rVV10": {"on_each_member's_sign": {"agree": 9, "disagree": 0}, "on_each_pair's_order": {"agree": 26, "disagree": 2, "too_close_to_tell": 8}, "mean_difference": -0.04, "mean_absolute_difference_as_percent_of_the_mean_size": 19.9, "mean_absolute_difference_in_changes_between_members_as_percent_of_their_mean_size": 70.5}}}, {"quantity": "the reaction energy of the ligand's uptake, to the lowest adsorbed product found, in eV", "methods_and_checks": [{"for": ["Ir on Ir(111)", "Mo on Mo(110)", "Nb on Nb(110)", "Pt on Pt(111)", "Re on Re(0001)", "Ru on Ru(0001)", "Ru on RuAl(110)", "Ta on Ta(110)", "W on W(110)"], "about": "Plane-wave PAW DFT on slabs in the DFT code, with no zero-point terms. A learned potential proposed the structures, r²SCAN+rVV10 converged them, and any other method is a single point on those. This sort of step hasn't been checked against measurements. In a related check of 14 measured bonds of H, O, Cl and I atoms to metals, r²SCAN+rVV10 overbound by a mean 12% (28% in the four with a halogen), where RPBE erred by 5%. RPBE has no dispersion term, so can put a state that dispersion binds, as it does a large adsorbed molecule, far too high. The methods' agreement is therefore also counted without it."}, {"for": ["Ru on Ru(10-10)", "Ti on Ti(0001)"], "about": "Plane-wave PAW DFT on slabs in the DFT code, with no zero-point terms. A learned potential proposed the structures, r²SCAN+rVV10 converged them, and any other method is a single point on those. This sort of step hasn't been checked against measurements. In a related check of 14 measured bonds of H, O, Cl and I atoms to metals, r²SCAN+rVV10 overbound by a mean 12% (28% in the four with a halogen), where RPBE erred by 5%. The methods' agreement is therefore also counted without them."}], "members": [{"member": "Ir on Ir(111)", "note": "Its own record lists a doubt.", "r²SCAN+rVV10": -0.22, "rev-vdW-DF2": -0.11, "RPBE": 0.18}, {"member": "Mo on Mo(110)", "note": "Its own record lists a doubt. One of its adsorbed product's ligands still sits in a hollow of the terrace.", "r²SCAN+rVV10": 0.03, "rev-vdW-DF2": -0.07, "RPBE": 0.01}, {"member": "Nb on Nb(110)", "note": "Its own record lists a doubt. One of its adsorbed product's ligands still sits in a hollow of the terrace.", "r²SCAN+rVV10": 0.19, "rev-vdW-DF2": 0.16, "RPBE": 0.19}, {"member": "Pt on Pt(111)", "note": "Its own record lists a doubt. r²SCAN+rVV10 chose that product, and in RPBE the path's end is lower.", "r²SCAN+rVV10": -0.14, "rev-vdW-DF2": -0.12}, {"member": "Re on Re(0001)", "note": "Its own record lists a doubt.", "r²SCAN+rVV10": 0.3, "rev-vdW-DF2": 0.28, "RPBE": 0.45}, {"member": "Ru on Ru(0001)", "note": "Its own record lists a doubt. It counts from a form of the surface 0.24 eV below the prepared one.", "r²SCAN+rVV10": -0.17, "rev-vdW-DF2": -0.3, "RPBE": -0.22}, {"member": "Ru on Ru(10-10)", "note": "Its own record lists a doubt.", "r²SCAN+rVV10": 0.1, "rev-vdW-DF2": 0.03, "RPBE": 0.04}, {"member": "Ru on RuAl(110)", "note": "Its own record lists a doubt.", "r²SCAN+rVV10": -0.42, "rev-vdW-DF2": -0.44, "RPBE": -0.4}, {"member": "Ta on Ta(110)", "note": "Its own record lists a doubt. One of its adsorbed product's ligands still sits in a hollow of the terrace.", "r²SCAN+rVV10": 0.45, "rev-vdW-DF2": 0.35, "RPBE": 0.19}, {"member": "Ti on Ti(0001)", "note": "Its own record lists a doubt. It counts from a form of the surface 0.27 eV below the prepared one. One of its adsorbed product's ligands still sits in a hollow of the terrace.", "r²SCAN+rVV10": 0.3, "rev-vdW-DF2": 0.27, "RPBE": 0.3}, {"member": "W on W(110)", "note": "Its own record lists a doubt. It counts from a form of the surface 0.12 eV below the prepared one.", "r²SCAN+rVV10": 0.65, "rev-vdW-DF2": 0.5, "RPBE": 0.49}]}, {"quantity": "the desorption energy of the lowest adsorbed product found, in eV", "methods_and_checks": [{"for": ["Ir on Ir(111)", "Mo on Mo(110)", "Nb on Nb(110)", "Pt on Pt(111)", "Re on Re(0001)", "Ru on Ru(0001)", "Ru on RuAl(110)", "Ta on Ta(110)", "W on W(110)"], "about": "Plane-wave PAW DFT on slabs in the DFT code, with no zero-point terms. A learned potential proposed the structures, r²SCAN+rVV10 converged them, and any other method is a single point on those. This sort of step hasn't been checked against measurements. In a related check of 14 measured bonds of H, O, Cl and I atoms to metals, r²SCAN+rVV10 overbound by a mean 12% (28% in the four with a halogen), where RPBE erred by 5%. RPBE has no dispersion term, so can put a state that dispersion binds, as it does a large adsorbed molecule, far too high. The methods' agreement is therefore also counted without it."}, {"for": ["Ru on Ru(10-10)", "Ti on Ti(0001)"], "about": "Plane-wave PAW DFT on slabs in the DFT code, with no zero-point terms. A learned potential proposed the structures, r²SCAN+rVV10 converged them, and any other method is a single point on those. This sort of step hasn't been checked against measurements. In a related check of 14 measured bonds of H, O, Cl and I atoms to metals, r²SCAN+rVV10 overbound by a mean 12% (28% in the four with a halogen), where RPBE erred by 5%. The methods' agreement is therefore also counted without them."}], "members": [{"member": "Ir on Ir(111)", "note": "Its own record lists a doubt.", "r²SCAN+rVV10": 5.11, "rev-vdW-DF2": 4.59, "RPBE": 2.21}, {"member": "Mo on Mo(110)", "note": "Its own record lists a doubt. One of its adsorbed product's ligands still sits in a hollow of the terrace.", "r²SCAN+rVV10": 5.89, "rev-vdW-DF2": 5.72, "RPBE": 3.46}, {"member": "Nb on Nb(110)", "note": "Its own record lists a doubt. One of its adsorbed product's ligands still sits in a hollow of the terrace.", "r²SCAN+rVV10": 5.83, "rev-vdW-DF2": 5.23, "RPBE": 2.88}, {"member": "Pt on Pt(111)", "note": "Its own record lists a doubt. r²SCAN+rVV10 chose that product, and in RPBE the path's end is lower.", "r²SCAN+rVV10": 4.83, "rev-vdW-DF2": 4.19, "RPBE": 1.98}, {"member": "Re on Re(0001)", "note": "Its own record lists a doubt.", "r²SCAN+rVV10": 5.36, "rev-vdW-DF2": 5.2, "RPBE": 2.88}, {"member": "Ru on Ru(0001)", "note": "Its own record lists a doubt.", "r²SCAN+rVV10": 6.55, "rev-vdW-DF2": 6.26, "RPBE": 3.72}, {"member": "Ru on Ru(10-10)", "note": "Its own record lists a doubt.", "r²SCAN+rVV10": 6.97, "rev-vdW-DF2": 6.74, "RPBE": 4.0}, {"member": "Ru on RuAl(110)", "note": "Its own record lists a doubt.", "r²SCAN+rVV10": 6.12, "rev-vdW-DF2": 5.97, "RPBE": 3.73}, {"member": "Ta on Ta(110)", "note": "Its own record lists a doubt. One of its adsorbed product's ligands still sits in a hollow of the terrace.", "r²SCAN+rVV10": 4.99, "rev-vdW-DF2": 4.55, "RPBE": 2.49}, {"member": "Ti on Ti(0001)", "note": "Its own record lists a doubt. One of its adsorbed product's ligands still sits in a hollow of the terrace.", "r²SCAN+rVV10": 5.43, "rev-vdW-DF2": 5.52, "RPBE": 3.23}, {"member": "W on W(110)", "note": "Its own record lists a doubt.", "r²SCAN+rVV10": 5.54, "rev-vdW-DF2": 5.45, "RPBE": 3.41}], "agreement": {"margin": 0.03, "rev-vdW-DF2 against r²SCAN+rVV10": {"on_each_member's_sign": {"agree": 11, "disagree": 0}, "on_each_pair's_order": {"agree": 51, "disagree": 3, "too_close_to_tell": 1}, "mean_difference": -0.291, "mean_absolute_difference_as_percent_of_the_mean_size": 5.4, "mean_absolute_difference_in_changes_between_members_as_percent_of_their_mean_size": 34.9}, "RPBE against r²SCAN+rVV10": {"on_each_member's_sign": {"agree": 11, "disagree": 0}, "on_each_pair's_order": {"agree": 50, "disagree": 3, "too_close_to_tell": 2}, "mean_difference": -2.6, "mean_absolute_difference_as_percent_of_the_mean_size": 45.7, "mean_absolute_difference_in_changes_between_members_as_percent_of_their_mean_size": 46.3}}}, {"quantity": "the reaction energy, to the product in the gas, in eV", "methods_and_checks": [{"for": ["Ir on Ir(111)", "Mo on Mo(110)", "Nb on Nb(110)", "Pt on Pt(111)", "Re on Re(0001)", "Ru on Ru(0001)", "Ru on RuAl(110)", "Ta on Ta(110)", "W on W(110)"], "about": "Plane-wave PAW DFT on slabs in the DFT code, with no zero-point terms. A learned potential proposed the structures, r²SCAN+rVV10 converged them, and any other method is a single point on those. This sort of step hasn't been checked against measurements. In a related check of 14 measured bonds of H, O, Cl and I atoms to metals, r²SCAN+rVV10 overbound by a mean 12% (28% in the four with a halogen), where RPBE erred by 5%. RPBE has no dispersion term, so can put a state that dispersion binds, as it does a large adsorbed molecule, far too high. The methods' agreement is therefore also counted without it."}, {"for": ["Ru on Ru(10-10)", "Ti on Ti(0001)"], "about": "Plane-wave PAW DFT on slabs in the DFT code, with no zero-point terms. A learned potential proposed the structures, r²SCAN+rVV10 converged them, and any other method is a single point on those. This sort of step hasn't been checked against measurements. In a related check of 14 measured bonds of H, O, Cl and I atoms to metals, r²SCAN+rVV10 overbound by a mean 12% (28% in the four with a halogen), where RPBE erred by 5%. The methods' agreement is therefore also counted without them."}], "members": [{"member": "Ir on Ir(111)", "note": "Its own record lists a doubt.", "r²SCAN+rVV10": 4.89, "rev-vdW-DF2": 4.48, "RPBE": 2.39}, {"member": "Mo on Mo(110)", "note": "Its own record lists a doubt. One of its adsorbed product's ligands still sits in a hollow of the terrace.", "r²SCAN+rVV10": 5.92, "rev-vdW-DF2": 5.65, "RPBE": 3.48}, {"member": "Nb on Nb(110)", "note": "Its own record lists a doubt. One of its adsorbed product's ligands still sits in a hollow of the terrace.", "r²SCAN+rVV10": 6.02, "rev-vdW-DF2": 5.39, "RPBE": 3.07}, {"member": "Pt on Pt(111)", "note": "Its own record lists a doubt. ", "r²SCAN+rVV10": 4.69, "rev-vdW-DF2": 4.08, "RPBE": 2.19}, {"member": "Re on Re(0001)", "note": "Its own record lists a doubt.", "r²SCAN+rVV10": 5.66, "rev-vdW-DF2": 5.49, "RPBE": 3.33}, {"member": "Ru on Ru(0001)", "note": "Its own record lists a doubt. It counts from a form of the surface 0.24 eV below the prepared one.", "r²SCAN+rVV10": 6.38, "rev-vdW-DF2": 5.96, "RPBE": 3.51}, {"member": "Ru on Ru(10-10)", "note": "Its own record lists a doubt.", "r²SCAN+rVV10": 7.07, "rev-vdW-DF2": 6.78, "RPBE": 4.03}, {"member": "Ru on RuAl(110)", "note": "Its own record lists a doubt.", "r²SCAN+rVV10": 5.7, "rev-vdW-DF2": 5.54, "RPBE": 3.33}, {"member": "Ta on Ta(110)", "note": "Its own record lists a doubt. One of its adsorbed product's ligands still sits in a hollow of the terrace.", "r²SCAN+rVV10": 5.44, "rev-vdW-DF2": 4.9, "RPBE": 2.68}, {"member": "Ti on Ti(0001)", "note": "Its own record lists a doubt. It counts from a form of the surface 0.27 eV below the prepared one. One of its adsorbed product's ligands still sits in a hollow of the terrace.", "r²SCAN+rVV10": 5.73, "rev-vdW-DF2": 5.79, "RPBE": 3.52}, {"member": "W on W(110)", "note": "Its own record lists a doubt. It counts from a form of the surface 0.12 eV below the prepared one.", "r²SCAN+rVV10": 6.19, "rev-vdW-DF2": 5.95, "RPBE": 3.9}], "agreement": {"margin": 0.03, "rev-vdW-DF2 against r²SCAN+rVV10": {"on_each_member's_sign": {"agree": 11, "disagree": 0}, "on_each_pair's_order": {"agree": 48, "disagree": 5, "too_close_to_tell": 2}, "mean_difference": -0.335, "mean_absolute_difference_as_percent_of_the_mean_size": 6.0, "mean_absolute_difference_in_changes_between_members_as_percent_of_their_mean_size": 32.6}, "RPBE against r²SCAN+rVV10": {"on_each_member's_sign": {"agree": 11, "disagree": 0}, "on_each_pair's_order": {"agree": 45, "disagree": 6, "too_close_to_tell": 4}, "mean_difference": -2.57, "mean_absolute_difference_as_percent_of_the_mean_size": 44.4, "mean_absolute_difference_in_changes_between_members_as_percent_of_their_mean_size": 43.9}}}]}